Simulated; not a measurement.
{"formula": "K3Na3N2O8", "space_group": "Pbcn", "property": "electric field gradients and quadrupole couplings", "method": {"name": "r²SCAN", "program": "dft", "known_error": "In our tests on 74 crystals, 83 quadrupole couplings of various elements lay typically 10% from the measured ones, and within 25% four times in five, though small ones can be far off."}, "notes": ["The gradients are for atoms at rest. Vzz is the tensor's principal value of largest size. A coupling is the size of eQVzz/h, for the isotope's tabulated quadrupole moment Q (Stone, IAEA, INDC(NDS)-0833, 2021). A site's number counts its element's sites in the structure's order.", "The remaining notes are on the crystal's structure and ground state.", "The gap in r²SCAN is typically 20 to 30% too narrow, by our tests."], "caution": "Some of these results are doubtful; see the notes after them.", "structure": {"cell": {"a": 7.253, "b": 16.022, "c": 6.976}, "sites": [["K", "4c", 0, 0.0103, 0.25], ["K", "8d", 0.2081, 0.3674, 0.0865], ["Na", "4c", 0, 0.2077, 0.25], ["Na", "4c", 0, 0.5302, 0.25], ["Na", "4c", 0, 0.7424, 0.25], ["N", "8d", 0.2399, 0.3696, 0.5177], ["O", "8d", 0.0785, 0.1348, 0.9599], ["O", "8d", 0.1444, 0.3016, 0.4488], ["O", "8d", 0.1625, 0.4434, 0.4514], ["O", "8d", 0.2307, 0.3688, 0.7166]], "relaxed_in": "r²SCAN", "starting_structure": "a calculated one from the Materials Project"}, "values": {"sites": {"K1": {"Vzz_1e21_V_per_m2": 2.77, "asymmetry": 0.81, "isotope": "39K", "quadrupole_coupling_size_MHz": 4.04, "highest_NQR_line_MHz": 2.23}, "K2": {"Vzz_1e21_V_per_m2": 2.68, "asymmetry": 0.71, "isotope": "39K", "quadrupole_coupling_size_MHz": 3.91, "highest_NQR_line_MHz": 2.11}, "Na1": {"Vzz_1e21_V_per_m2": -0.56, "asymmetry": 0.32, "Vzz_axis": "at 52° to its shortest bond (to O)", "isotope": "23Na", "quadrupole_coupling_size_MHz": 1.42, "highest_NQR_line_MHz": 0.722}, "Na2": {"Vzz_1e21_V_per_m2": 0.58, "asymmetry": 0.99, "isotope": "23Na", "quadrupole_coupling_size_MHz": 1.47, "highest_NQR_line_MHz": 0.845}, "Na3": {"Vzz_1e21_V_per_m2": 0.95, "asymmetry": 0.22, "Vzz_axis": "at 53° to its shortest bond (to O)", "isotope": "23Na", "quadrupole_coupling_size_MHz": 2.38, "highest_NQR_line_MHz": 1.2}, "N": {"Vzz_1e21_V_per_m2": -0.132, "asymmetry": 0.71, "isotope": "14N", "quadrupole_coupling_size_MHz": 0.065, "highest_NQR_line_MHz": 0.061}, "O1": {"Vzz_1e21_V_per_m2": 26.5, "asymmetry": 0.03, "isotope": "17O", "quadrupole_coupling_size_MHz": 16.4, "highest_NQR_line_MHz": 4.92}, "O2": {"Vzz_1e21_V_per_m2": 26.4, "asymmetry": 0.01, "isotope": "17O", "quadrupole_coupling_size_MHz": 16.4, "highest_NQR_line_MHz": 4.91}, "O3": {"Vzz_1e21_V_per_m2": 26.3, "asymmetry": 0.03, "isotope": "17O", "quadrupole_coupling_size_MHz": 16.3, "highest_NQR_line_MHz": 4.89}, "O4": {"Vzz_1e21_V_per_m2": 26.5, "asymmetry": 0.0, "isotope": "17O", "quadrupole_coupling_size_MHz": 16.4, "highest_NQR_line_MHz": 4.91}}}, "ground_state": {"method": "r²SCAN", "program": "dft", "energy_above_hull_meV_per_atom": 0, "magnetic_order": "none"}, "notes_on_the_results": {"notes": ["Where the asymmetry is near 1, Vzz's sign and axis say little."]}, "run_times": {"this_property": ["r²SCAN single point with electric field gradients (64 atoms, 60 k-points): 15 s on 16 vCPUs (AMD EPYC)."]}}